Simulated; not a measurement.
{"material": "amorphous SiO₂/largely crystalline HfO₂ with an oxide layer of 50% Mg and 50% Sc, at 10.9×10¹⁴ cations/cm²", "family": "thinner and thicker dipole layers between amorphous silica and largely crystalline hafnia", "design": {"dopant": "Sc", "codopant": "Mg", "share": 50, "cations": 12}, "added_cations_1e14_per_cm2": {"Mg": 5.44, "Sc": 5.44}, "method": "Learned potentials made this structure. NEP89 quenched the two films, and PET-MAD relaxed them, and then, with every mass set to 25 u, melted the middle of the stack at 5000 K, held it at 3200 K for 4.5 ps, cooled it to 1400 K in 9 ps and then to 100 K, and relaxed it. r²SCAN at 500 eV (PAW, Γ point, dipole correction) then relaxed it for up to 12 steps, towards 0.12 eV/Å. Atoms tagged 0 stayed where the potentials put them, and those tagged 2 moved as one body. The undoped stacks' and crystalline oxides' values were calculated beforehand in the DFT code, with the same PAW files. A threshold shift is the vacuum step of a blank, which is the same stack with a layer of HfO₂, less this stack's. The blank's layer has as many cations as this one. What HSE06 adds to the blank is taken from a blank with eight. No cell was tested for whether bonds still join the silica to the hafnia.", "check_against_measurements": "At this dose the method failed its check. With La, Al and Y, mean shifts from the blank were 0.37 V off, where predicting no shift gives 0.29, though the three came out in the measured order. From the stack with no layer, which wasn't the check's zero, they were 0.20 V off. The measured values were interpolated or scaled from other doses, and the other elements and quantities are unchecked at this one. Measured with Mg alone, in other stacks: −0.2 V (Ritzenthaler et al., ICICDT 2015) and −0.5 V (Sato et al., VLSI Symposium 2008), both at unknown doses. Measured with Sc alone, in other stacks: −0.05 V for a whole film of its oxide, with fixed charge taken out (Adachi et al., ECS Transactions 11(4), 157, 2007).", "limits": "There is no silicon channel, gate metal or fixed charge, and the layer was put at the interface by hand. The potentials have no explicit long-range electrostatics. PET-MAD's energies favour large dipoles more than r²SCAN's do, so it probably exaggerates differences between layers. The slab's free faces can set its gap. The melt's height is fixed by an assumed volume for each oxide, which the added thickness mostly repeats.", "note": "This is one small glass. Its step scatters from glass to glass by 0.6 to 1.2 V, depending on the layer, so only the mean of many is a prediction. A state's shares are as the DFT code divides it among the atoms, and another division would give other shares.", "zero_of_the_shifts": "The blank only adds HfO₂ to HfO₂, which should shift nothing, yet its vacuum step lies 0.41 ± 0.05 V from that of the stack with no layer, for an unknown cause. So the zero of these shifts is unsure by about that much, and those from the blank were mostly more negative than the measured ones.", "threshold_shift_of_all_cells_V": {"mean": -0.558, "standard_error": 0.078, "cells": 127, "mean_from_the_stack_with_no_layer": -0.146}, "r2SCAN": {"vacuum_step_hafnia_less_silica_eV": -2.241, "slab_gap_eV": 3.784, "highest_filled_state_shares": {"O": 0.95, "Si": 0.03, "Hf": 0.0, "Mg": 0.01, "Sc": 0.0}, "lowest_empty_state_shares": {"O": 0.39, "Si": 0.0, "Hf": 0.57, "Mg": 0.0, "Sc": 0.04}, "threshold_shift_V": 1.173, "largest_force_left_eV_per_angstrom": 0.047, "dopants": {"Mg": {"effective_coordination_number": 4.43, "oxygen_bond_angstrom": 2.041, "share_of_its_oxygens_on_Si": 0.38, "share_of_its_oxygens_on_Hf": 0.67}, "Sc": {"effective_coordination_number": 5.36, "oxygen_bond_angstrom": 2.121, "share_of_its_oxygens_on_Si": 0.34, "share_of_its_oxygens_on_Hf": 0.69}}, "Si_O_Si_bridges": 42, "oxygens_on_one_Si": 12, "O_O_bonds": 0}, "structure_from_the_learned_potentials": {"cell_angstrom": [10.5, 10.5, 29.0], "elements": "O O Si O Si O Si O O O O Si O Si O O Si O O O O O O Si O O O O Si O O O Si Si Si O O Si O O Si O Si O O Si Si O O Si O Si Si O Si Si O O O O O O O O O O O Si O O Si Si Hf O O Hf O Hf Hf O O O O O O Hf O Hf O O O O O Hf Hf O Hf Hf O O Hf Hf O O Hf Hf Hf O O Hf O Hf O O O O O O Hf Hf O O O Hf O Hf O O O O O O O O O O O O Hf O O O Hf Hf O O Mg O Sc Sc O Mg O O Sc O Mg Mg O O O O Mg Sc O O O Mg Sc Sc O", "tags": "111000110001001010101111110011110111101001001100010100001011100110110101222222112212222211212222122111211211212111222212121211211121111121121121111111111111111111111111111", "positions_angstrom": [[6.884, 2.455, 10.412], [1.643, 5.25, 12.468], [0.037, 5.07, 12.125], [10.055, 2.446, 8.951], [4.059, 4.326, 6.001], [10.076, 6.903, 7.793], [3.048, 5.397, 13.268], [5.054, 1.61, 12.389], [9.13, 8.247, 5.914], [6.52, 6.773, 7.756], [8.006, 0.011, 5.846], [4.886, 9.175, 10.84], [5.602, 4.932, 5.935], [1.937, 6.441, 5.693], [1.504, 7.379, 9.691], [5.473, 0.71, 6.584], [5.933, 5.474, 12.046], [7.048, 4.171, 7.988], [7.054, 6.767, 12.156], [9.766, 10.467, 7.699], [8.94, 0.368, 10.164], [5.547, 8.05, 9.862], [3.282, 9.216, 10.524], [1.834, 8.505, 10.824], [4.803, 3.065, 9.131], [0.035, 4.024, 10.884], [3.003, 5.303, 5.155], [2.064, 6.485, 7.319], [9.662, 9.979, 11.292], [7.544, 0.858, 12.448], [2.052, 3.296, 9.287], [5.948, 6.915, 15.052], [3.913, 1.186, 6.428], [8.421, 7.268, 11.269], [6.296, 3.646, 9.45], [3.441, 4.0, 14.042], [1.754, 7.91, 12.288], [9.46, 9.825, 6.209], [6.218, 4.896, 10.546], [7.665, 1.368, 8.041], [1.809, 9.397, 5.951], [8.076, 7.545, 9.713], [6.841, 5.403, 6.933], [6.835, 9.361, 7.96], [8.692, 8.777, 11.874], [0.702, 2.836, 10.061], [6.793, 7.977, 8.815], [0.389, 10.054, 5.426], [3.007, 0.001, 5.718], [1.156, 1.046, 12.566], [3.948, 2.685, 5.709], [3.36, 3.029, 8.406], [1.074, 7.456, 8.154], [0.328, 6.162, 5.388], [9.141, 1.09, 8.716], [9.542, 6.713, 6.266], [10.138, 0.262, 12.687], [3.537, 4.511, 7.482], [0.544, 9.499, 10.623], [1.16, 1.621, 11.044], [1.088, 2.339, 13.525], [3.166, 1.264, 7.873], [1.465, 8.93, 7.514], [9.51, 1.973, 15.012], [9.68, 4.668, 13.387], [2.218, 7.992, 5.189], [9.725, 6.377, 11.46], [6.33, 1.256, 11.432], [8.254, 5.712, 6.153], [5.1, 8.912, 12.443], [6.946, 0.243, 7.09], [0.543, 2.441, 15.046], [9.858, 8.951, 23.407], [2.854, 2.454, 21.838], [8.103, 4.858, 23.834], [8.106, 1.044, 22.319], [9.852, 2.456, 21.836], [4.605, 1.044, 22.322], [9.79, 8.336, 16.267], [8.093, 1.237, 20.178], [2.854, 7.702, 21.822], [1.106, 10.096, 23.839], [6.156, 10.255, 14.467], [8.109, 10.1, 23.84], [9.856, 5.174, 22.019], [6.356, 8.952, 23.411], [6.354, 10.428, 22.03], [1.107, 6.289, 22.302], [6.478, 4.022, 18.057], [8.028, 3.896, 20.038], [4.602, 10.099, 23.845], [6.224, 1.322, 18.172], [9.861, 7.702, 21.819], [2.856, 3.707, 23.42], [6.355, 3.71, 23.415], [8.104, 2.414, 23.791], [2.963, 7.764, 19.545], [9.854, 3.708, 23.418], [9.857, 10.428, 22.024], [2.68, 4.045, 18.171], [2.948, 2.514, 19.568], [9.767, 2.787, 19.732], [4.607, 2.412, 23.795], [4.59, 4.788, 16.315], [6.281, 7.657, 19.71], [1.106, 1.043, 22.318], [5.822, 0.916, 16.047], [1.178, 6.803, 19.927], [1.106, 7.653, 23.778], [8.177, 0.271, 18.317], [1.106, 4.852, 23.836], [6.429, 4.947, 15.437], [6.268, 6.511, 18.082], [4.764, 9.921, 16.894], [6.356, 5.175, 22.014], [8.108, 7.66, 23.773], [6.351, 2.454, 21.835], [2.858, 5.172, 22.022], [4.735, 10.373, 18.824], [8.106, 6.292, 22.3], [0.205, 7.059, 15.112], [4.607, 4.856, 23.836], [6.729, 9.396, 18.885], [2.855, 8.95, 23.41], [1.099, 1.823, 20.055], [6.414, 2.74, 19.698], [1.101, 2.409, 23.792], [9.83, 6.795, 17.737], [9.153, 2.044, 17.99], [0.849, 9.472, 15.944], [6.358, 7.705, 21.821], [3.38, 1.378, 17.984], [2.678, 9.411, 18.416], [4.058, 1.567, 15.226], [3.221, 6.697, 17.824], [8.306, 4.808, 16.218], [4.609, 7.659, 23.773], [4.594, 1.289, 20.258], [4.669, 5.129, 18.351], [2.856, 10.427, 22.026], [8.134, 6.74, 20.054], [4.561, 6.402, 20.107], [4.606, 6.291, 22.301], [2.628, 10.386, 16.505], [5.728, 0.039, 10.493], [8.457, 8.846, 14.797], [8.301, 2.708, 16.336], [9.535, 9.297, 18.32], [9.862, 7.71, 19.556], [8.22, 5.235, 18.408], [1.572, 1.602, 16.011], [4.064, 7.214, 15.855], [6.265, 4.556, 13.38], [4.334, 5.773, 12.243], [8.38, 0.371, 14.162], [10.202, 4.454, 18.825], [10.023, 5.243, 15.134], [1.19, 5.5, 18.191], [4.593, 8.865, 20.101], [7.849, 0.511, 16.324], [4.634, 3.748, 19.85], [2.913, 6.531, 14.424], [5.045, 2.899, 13.757], [1.716, 8.225, 14.178], [3.316, 9.04, 15.136], [0.909, 3.925, 15.673], [2.262, 0.023, 13.066], [4.203, 10.487, 13.474], [2.978, 3.304, 15.988], [6.586, 8.361, 13.836], [6.48, 2.812, 15.371]]}, "structure_after_r2SCAN": {"cell_angstrom": [10.5, 10.5, 29.0], "elements": "O O Si O Si O Si O O O O Si O Si O O Si O O O O O O Si O O O O Si O O O Si Si Si O O Si O O Si O Si O O Si Si O O Si O Si Si O Si Si O O O O O O O O O O O Si O O Si Si Hf O O Hf O Hf Hf O O O O O O Hf O Hf O O O O O Hf Hf O Hf Hf O O Hf Hf O O Hf Hf Hf O O Hf O Hf O O O O O O Hf Hf O O O Hf O Hf O O O O O O O O O O O O Hf O O O Hf Hf O O Mg O Sc Sc O Mg O O Sc O Mg Mg O O O O Mg Sc O O O Mg Sc Sc O", "tags": "111000110001001010101111110011110111101001001100010100001011100110110101222222112212222211212222122111211211212111222212121211211121111121121121111111111111111111111111111", "positions_angstrom": [[6.946, 2.592, 10.376], [1.705, 5.495, 12.297], [0.117, 5.223, 11.994], [10.055, 2.446, 8.951], [4.059, 4.326, 6.001], [10.076, 6.903, 7.793], [3.077, 5.748, 13.12], [5.108, 1.829, 12.297], [9.13, 8.247, 5.914], [6.52, 6.773, 7.756], [8.006, 0.011, 5.846], [4.895, 9.331, 10.743], [5.602, 4.932, 5.935], [1.937, 6.441, 5.693], [1.532, 7.423, 9.682], [5.473, 0.71, 6.584], [5.925, 5.731, 11.903], [7.048, 4.171, 7.988], [7.102, 6.952, 12.018], [9.766, 10.467, 7.699], [8.914, 0.4, 10.156], [5.574, 8.121, 9.882], [3.3, 9.344, 10.401], [1.862, 8.629, 10.721], [4.8, 3.091, 9.15], [0.087, 4.087, 10.84], [3.003, 5.303, 5.155], [2.064, 6.485, 7.319], [9.722, 10.071, 11.255], [7.553, 0.905, 12.307], [2.048, 3.37, 9.202], [6.088, 7.324, 14.791], [3.913, 1.186, 6.428], [8.488, 7.38, 11.181], [6.28, 3.733, 9.425], [3.469, 4.363, 13.926], [1.768, 8.128, 12.212], [9.46, 9.825, 6.209], [6.18, 5.034, 10.454], [7.665, 1.368, 8.041], [1.809, 9.397, 5.951], [8.135, 7.648, 9.64], [6.841, 5.403, 6.933], [6.835, 9.361, 7.96], [8.778, 8.857, 11.855], [0.722, 2.904, 9.984], [6.793, 7.977, 8.815], [0.389, 10.054, 5.426], [3.007, 0.001, 5.718], [1.212, 1.235, 12.463], [3.948, 2.685, 5.709], [3.375, 3.036, 8.385], [1.074, 7.456, 8.154], [0.328, 6.162, 5.388], [9.141, 1.09, 8.716], [9.542, 6.713, 6.266], [10.21, 0.427, 12.609], [3.537, 4.511, 7.482], [0.562, 9.605, 10.511], [1.236, 1.677, 10.915], [1.168, 2.612, 13.293], [3.166, 1.264, 7.873], [1.465, 8.93, 7.514], [9.588, 2.421, 14.772], [9.784, 4.895, 13.297], [2.218, 7.992, 5.189], [9.787, 6.483, 11.3], [6.339, 1.388, 11.328], [8.254, 5.712, 6.153], [5.133, 9.162, 12.351], [6.946, 0.243, 7.09], [0.617, 2.911, 14.785], [9.914, 9.771, 23.145], [2.91, 3.273, 21.576], [8.159, 5.677, 23.571], [8.163, 1.863, 22.056], [9.908, 3.276, 21.573], [4.661, 1.863, 22.059], [9.886, 8.908, 16.084], [8.161, 1.993, 19.928], [2.911, 8.521, 21.56], [1.162, 10.915, 23.577], [6.211, 10.581, 14.365], [8.165, 10.92, 23.577], [9.912, 5.994, 21.757], [6.413, 9.772, 23.149], [6.411, 11.248, 21.767], [1.164, 7.109, 22.039], [6.509, 4.721, 17.732], [8.092, 4.619, 19.713], [4.659, 10.919, 23.582], [6.314, 1.988, 17.922], [9.917, 8.522, 21.557], [2.913, 4.527, 23.158], [6.412, 4.53, 23.153], [8.16, 3.234, 23.528], [3.016, 8.503, 19.31], [9.91, 4.528, 23.155], [9.914, 11.248, 21.761], [2.693, 4.736, 17.954], [3.002, 3.242, 19.312], [9.84, 3.493, 19.45], [4.663, 3.232, 23.533], [4.582, 5.416, 16.112], [6.34, 8.368, 19.45], [1.162, 1.862, 22.055], [5.915, 1.359, 15.828], [1.231, 7.536, 19.718], [1.162, 8.473, 23.515], [8.282, 0.935, 18.113], [1.162, 5.671, 23.573], [6.45, 5.368, 15.281], [6.296, 7.221, 17.83], [4.829, 10.479, 16.777], [6.412, 5.995, 21.751], [8.165, 8.479, 23.51], [6.407, 3.274, 21.572], [2.914, 5.992, 21.759], [4.804, 11.104, 18.632], [8.163, 7.112, 22.037], [0.273, 7.548, 15.003], [4.664, 5.676, 23.573], [6.823, 10.119, 18.718], [2.912, 9.77, 23.147], [1.162, 2.536, 19.831], [6.475, 3.468, 19.393], [1.158, 3.228, 23.53], [9.811, 7.449, 17.572], [9.257, 2.695, 17.725], [0.971, 9.983, 15.728], [6.414, 8.524, 21.558], [3.461, 2.121, 17.72], [2.706, 10.15, 18.231], [4.094, 1.917, 15.046], [3.219, 7.368, 17.621], [8.385, 5.333, 15.988], [4.666, 8.478, 23.51], [4.662, 2.066, 20.011], [4.705, 5.854, 18.116], [2.912, 11.246, 21.764], [8.173, 7.461, 19.828], [4.61, 7.143, 19.864], [4.662, 7.11, 22.038], [2.745, 10.928, 16.249], [5.704, 0.205, 10.368], [8.563, 9.325, 14.636], [8.398, 3.24, 16.051], [9.648, 9.981, 18.115], [9.903, 8.425, 19.357], [8.313, 5.923, 18.119], [1.619, 2.1, 15.805], [4.196, 7.633, 15.571], [6.237, 4.852, 13.249], [4.344, 6.102, 12.077], [8.479, 0.787, 14.02], [10.304, 5.144, 18.56], [10.108, 5.735, 14.936], [1.288, 6.235, 17.993], [4.655, 9.585, 19.865], [7.951, 1.018, 16.132], [4.703, 4.485, 19.584], [2.956, 6.906, 14.251], [5.014, 3.224, 13.579], [1.819, 8.654, 14.048], [3.452, 9.45, 15.002], [0.998, 4.389, 15.408], [2.31, 0.234, 13.024], [4.283, 10.735, 13.399], [2.993, 3.787, 15.889], [6.757, 8.765, 13.6], [6.514, 3.254, 15.203]]}, "run_times": ["melt and quench of 2 cells with the learned potential PET-MAD, 64 runs (171 atoms): 2,186 to 6,576 s each on 4 vCPUs (AMD EPYC, Intel Xeon).", "r²SCAN relaxation, 127 runs (171 atoms): 106 to 808 s each on 16 vCPUs (AMD EPYC, Intel Xeon).", "HSE06 single point, 4 runs (171 atoms): 643 to 748 s each on 16 vCPUs (AMD EPYC)."]}